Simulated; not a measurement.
{"property": "capture of carriers at a defect's level", "host": "wurtzite AlN", "formula": "AlN", "space_group": "P6_3mc", "defect": "Sc on a site of Al next to Ti on a site of Al", "symbol": "Sc_Al–Ti_Al", "level": "(+1/0)", "series": ["Capture at the levels of Sc_Al–Ti_Al in wurtzite AlN", "Capture at the (+1/0) level of Sc_Al in wurtzite AlN, alone and with a neighbouring defect", "Capture at the (+1/0) level of Ti_Al in wurtzite AlN, alone and with a neighbouring defect"], "method": "Every value is calculated by DFT, and not measured, in our plane-wave PAW DFT code. Each is under its method's name: the screened hybrid HSE06; DD-r²SCAN, which is r²SCAN with a share of 1/ε∞ = 0.236 of unscreened exact exchange; the middle-range hybrid HISS; or plain r²SCAN, whose gap is too narrow. The cell has 160 sites, on r²SCAN's lattice, with one mean-value k-point and smooth cutoffs centred on 480 eV (HSE06 and HISS) and 510 eV (DD-r²SCAN and r²SCAN). Each charge's start came from a search of many sites, shapes and spins in r²SCAN and HSE06, on an earlier build. HSE06 relaxed those starts. To find two states that a downhill path joins, one charge's structure is then given the other charge and relaxed. Each method relaxed both states at those spins, and followed each along the line through the minima, with closed shells kept unpolarised. Lower electronic states were searched for at both minima's structures, and not at the other points. The points take a looser SCF tolerance than the default, which moved a test's energy by under 0.2 meV. Where the carrier leaves its orbital on the defect, the difference of the two curves is extended as a straight line. Levels have Kumagai and Oba's correction (Phys. Rev. B 89, 195205), and count from that method's own band edges. The ions beyond the cell are added, as a second vibration that a point charge displaces, to the relaxation energies, Huang–Rhys factors, light, barriers and cross-sections. Cross-sections follow Alkauskas, Yan and Van de Walle (Phys. Rev. B 90, 075202), on each method's anharmonic curves. All take HSE06's electron–phonon coupling with the bands within 26 meV of the edge, uncorrected for the cell's charge, and a point charge's Sommerfeld factor at HSE06's harmonic mean mass. That analysis is by our own code. There is no spin–orbit coupling, dispersion term, vibrational entropy or narrowing of the gap by vibrations.", "lab_check": {"result": "This kind missed most of the marks that were set before it was compared with measurements. Only its levels passed. The figures are HSE06's, mostly for Si, Ge and GaN, and no gate oxide or silicon nitride was checked.", "levels": "Passed in HSE06 and DD-r²SCAN, and missed in the other two. 55 of 57 were found, and missed by 0.13 eV on average (10% of the gap), and by up to 0.67. DD-r²SCAN's missed by 0.13, HISS's by 0.18 and r²SCAN's by 0.28. Differences within a host missed by 0.14 eV, which is 90% of their mean size, though those over 0.2 eV had the right sign in 93% of pairs. The only three in oxides (Ga₂O₃ and ZnO) were all about 0.4 eV too shallow (34 to 71% of their depth). HSE06's gaps of GaN and AlN are 8% too narrow, and the other hybrids' 5 to 16% too wide. Oxides' gaps may be further off.", "relaxation_energies": "Missed. 20 were too large by 0.17 eV on average (53% of the measured mean), as an offset and not a factor, and the other hybrids' were larger still. In GaN about 0.07 eV of that comes from how the measured ones are defined. Changes within a host were good to 28%, and those over 0.1 eV had the right sign in 96% of pairs. Ten phonon energies were 37% too low, largely as they leave out the ions beyond the cell.", "light": "Missed. All 16 energies were too low, by 0.45 eV on average (17%; DD-r²SCAN's missed by 12% and HISS's by 11%) and by up to 1.3 in ZnO, though changes over 0.2 eV within a host all had the right sign. Ten widths in GaN were within 11% on average, but their order was unreliable.", "cross_sections": "Missed badly. 30 of 44 got a value. The 16 that release under three times their relaxation energy were off by a median factor of 10, and by up to 10⁵. The other 14 were off by a median factor of about 6,000, and by up to 10¹⁰ or more, nearly all too low, as were all 7 at attractive centres.", "barriers": "Missed. The cross-sections' own had a value for only 11, which missed by 0.02 eV on average, or as much as their size. Of the 16 classical barriers on the curves, 8 were under 0.1 eV, and the rest were 0.12 to 2.3 eV. So a high barrier or a small cross-section here doesn't show that the real capture is slow."}, "known_error": "A random sample, of 69 levels of 25 defects, was repeated in HSE06 in a cell about twice as large, at one k-point. In gaps over 2 eV the levels moved by 0.3% of the gap on average, the relaxation energies by 1.5% of their mean and the barriers by 5% of theirs. In narrower gaps those were 1.3%, 7% and 27%, the last mostly in a few cases. Cross-sections typically moved under twofold, but at worst by over 10⁵ (in Ge). By the later, fuller set of those repeats, about one in nine distances between the minima, and one in seven Huang–Rhys factors, moved by 10% or more. Searching 26 crossings in all coordinates changed their barriers by about 20% of their mean, and lowered 5 by over 0.1 eV. In a small cell, VASP's HSE06 repeated 172 sums of the two relaxation energies to 0.3% of their mean in the wider gaps, and to 0.5% in the narrower. In one more it ended in another electronic state, and was 55% higher. A barrier that rests on an extended curve is rough. Searching 61 defects again, with three times the random moves, found a lower state at 7 of their 183 stable charges (4%).", "definitions": "Q is the mass-weighted distance along the straight line from the higher charge's minimum (x = 0) to the lower's (x = 1). A charge's relaxation energy is its energy at the other's structure above its own minimum. Its phonon energy is from the cell's curvature along Q about that minimum, and its Huang–Rhys factor counts the phonons in its relaxation. A barrier on the curves is the least classical energy at which the two states meet, with the carrier at its band's edge. Tunnelling or a crossing off the line can make a real activation energy far lower, and a repulsive centre's field adds to it. Marcus's is (released − λ)²/4λ, for the mean relaxation energy λ, where the two are within twofold. A capture is inverted if it releases more than the final charge's relaxation energy. Light's energies are vertical ones, between the level and that band's edge. They're given where they lie in the gap and both charges keep the carrier on the defect, and don't show that it glows. A width is at half height, for a Gaussian. It takes one vibration along the line for all those in the cell, and so is narrower than they would give wherever soft and stiff ones both take part. A cross-section is for direct capture by many phonons alone, into one final structure, and is the coefficient over √(3kT/m), with the density-of-states mass. It leaves out capture through excited or hydrogen-like states, other vibrations, Auger capture and light, so a real one can be far larger. The carrier is taken to be in its band, though many oxides trap holes by themselves. A host's atom between the sites, with an empty site beside it, has sometimes just swung aside by about 1 Å, with its bonds whole. A small v is a vacancy.", "band_gap_eV": {"HSE06": 5.59, "DD-r²SCAN": 6.65, "HISS": 6.62, "r²SCAN": 4.91}, "level_above_valence_band_eV": {"HSE06": 3.53, "DD-r²SCAN": 3.91, "HISS": 3.68, "r²SCAN": 3.17}, "distance_between_the_minima_u½Å": {"HSE06": 1.06, "DD-r²SCAN": 1.09, "HISS": 1.09, "r²SCAN": 1.04}, "longest_move_of_an_atom_Å": {"HSE06": 0.1, "DD-r²SCAN": 0.1, "HISS": 0.1, "r²SCAN": 0.1}, "part_of_each_relaxation_energy_from_ions_beyond_the_cell_eV": 0.2, "states": [{"charge": 1, "net_spin_μB": 0, "structure_in_HSE06": "One Ti lies on a 4-fold site of Al, with 4 N at 1.89 to 1.93 Å. One Sc lies on a 4-fold site of Al, with 4 N at 2.03 to 2.08 Å. Those two atoms are 3.13 Å apart.", "relaxation_energy_eV": {"HSE06": 0.86, "DD-r²SCAN": 0.91, "HISS": 0.97, "r²SCAN": 0.77}, "phonon_energy_meV": {"HSE06": 73, "DD-r²SCAN": 75, "HISS": 77, "r²SCAN": 69}, "Huang_Rhys_factor": {"HSE06": 11.0, "DD-r²SCAN": 11.0, "HISS": 12.0, "r²SCAN": 10.0}}, {"charge": 0, "net_spin_μB": 1, "structure_in_HSE06": "One Ti lies on a 4-fold site of Al, with 4 N at 1.96 to 2.03 Å. One Sc lies on a 4-fold site of Al, with 4 N at 2.03 to 2.09 Å. Those two atoms are 3.12 Å apart.", "relaxation_energy_eV": {"HSE06": 0.84, "DD-r²SCAN": 0.9, "HISS": 0.96, "r²SCAN": 0.75}, "phonon_energy_meV": {"HSE06": 67, "DD-r²SCAN": 68, "HISS": 71, "r²SCAN": 64}, "Huang_Rhys_factor": {"HSE06": 11.0, "DD-r²SCAN": 12.0, "HISS": 13.0, "r²SCAN": 10.0}}], "electron_capture": {"reaction": "Sc_Al–Ti_Al(+1) + e⁻ → Sc_Al–Ti_Al(0)", "centre": "attractive", "energy_released_eV": {"HSE06": 2.06, "DD-r²SCAN": 2.74, "HISS": 2.94, "r²SCAN": 1.73}, "barrier_rests_on_an_extended_curve_in": "HSE06, DD-r²SCAN, HISS and r²SCAN", "Marcus's_barrier_eV": {"HSE06": 0.43, "DD-r²SCAN": 0.92, "HISS": 1.01, "r²SCAN": 0.31}, "emitted_light_eV": {"HSE06": 1.22, "DD-r²SCAN": 1.83, "HISS": 1.98, "r²SCAN": 0.98}, "its_width_at_0_K_eV": {"HSE06": 0.61, "DD-r²SCAN": 0.63, "HISS": 0.66, "r²SCAN": 0.56}, "absorbed_light_that_frees_the_carrier_eV": {"HSE06": 2.92, "DD-r²SCAN": 3.65, "HISS": 3.9, "r²SCAN": 2.5}, "doubts_on_the_cross_section": "With the coupling at Sc_Al–Ti_Al(+1) instead, HSE06 gives 1.6e-19 cm². An attractive centre often captures much faster through its hydrogen-like states.", "direct_multiphonon_cross_section_at_300_K_cm²": {"HSE06": 3.6e-18, "DD-r²SCAN": 5e-21, "HISS": 2.3e-21, "r²SCAN": 1.9e-17}, "its_range_among_the_hybrids_in_decades": 3.2, "in_HSE06": {"coupling_eV_per_u½Å": 0.017, "coupling_taken_at": "Sc_Al–Ti_Al(0)", "Sommerfeld_factor_at_300_K": 11.0, "coefficient_at_300_K_cm³_per_s": 7.7e-11, "cross_section_cm²": {"150 K": 5.2e-18, "450 K": 4.5e-18}, "its_activation_energy_near_300_K_eV": 0.0}}, "hole_capture": {"reaction": "Sc_Al–Ti_Al(0) + h⁺ → Sc_Al–Ti_Al(+1)", "centre": "neutral", "energy_released_eV": {"HSE06": 3.53, "DD-r²SCAN": 3.91, "HISS": 3.68, "r²SCAN": 3.17}, "barrier_on_the_curves_eV": {"DD-r²SCAN": "over 2.5"}, "Marcus's_barrier_eV": {"HSE06": 2.1, "DD-r²SCAN": 2.49, "HISS": 1.91, "r²SCAN": 1.92}, "emitted_light_eV": {"HSE06": 2.67, "DD-r²SCAN": 3.0, "HISS": 2.71, "r²SCAN": 2.4}, "its_width_at_0_K_eV": {"HSE06": 0.61, "DD-r²SCAN": 0.62, "HISS": 0.65, "r²SCAN": 0.57}, "absorbed_light_that_frees_the_carrier_eV": {"HSE06": 4.37, "DD-r²SCAN": 4.81, "HISS": 4.64, "r²SCAN": 3.92}, "doubts_on_the_cross_section": "In HSE06 the capture releases over three times its relaxation energy, where one vibration gives far too little, and other routes usually take over.", "direct_multiphonon_cross_section_at_300_K_cm²": {"HSE06": "under 1e-24", "DD-r²SCAN": "under 1e-24", "HISS": "under 1e-24", "r²SCAN": "under 1e-24"}, "in_HSE06": {"coupling_eV_per_u½Å": 0.014, "coupling_taken_at": "Sc_Al–Ti_Al(+1)", "Sommerfeld_factor_at_300_K": 1.0}}, "agreement_between_methods": {"the_level_lies": {"in the gap's upper half": "HSE06, DD-r²SCAN, HISS and r²SCAN"}, "the_lower_barrier_on_the_curves_is": {"the electron's": "HSE06, DD-r²SCAN, HISS and r²SCAN"}, "the_electron's_capture_is": {"inverted": "HSE06, DD-r²SCAN, HISS and r²SCAN"}, "the_hole's_capture_is": {"inverted": "HSE06, DD-r²SCAN, HISS and r²SCAN"}, "range_of_λ_among_the_hybrids_as_percent_of_its_mean": 12}, "atoms_in_HSE06": {"orbital_that_takes_the_carrier": "By Löwdin's projections at x = 0.5 and one k-point, which can make like atoms differ, it has 78% on Ti1 (mostly d), and 0% on the half of the atoms that is furthest from the defect.", "bonds_and_near_distances_that_change_most_Å_from_+1_to_0": ["N1–Ti1 1.890 → 2.030", "N4–Ti1 1.929 → 2.034", "N8–Ti1 2.944 → 2.870", "Al1–N4 1.962 → 1.901", "N3–Ti1 1.904 → 1.965", "N2–Ti1 1.903 → 1.962"], "columns": "atom | place at x = 0, in Å from the defect's middle | move to x = 1, in Å | moments at x = 0 and 1, in μB | Bader charges likewise", "nearest_atoms": ["Ti1 | -0.80 -0.46 -1.26 | -0.01 -0.01 -0.04 | 0.00 0.79 | 2.11 1.84", "Sc1 | 0.80 0.46 1.26 | -0.03 -0.02 -0.05 | 0.00 0.04 | 1.94 1.93", "N1 | -0.91 -0.53 0.62 | -0.02 -0.01 0.10 | 0.00 0.03 | -2.06 -2.18", "N2 | -2.37 0.48 -1.79 | -0.06 0.06 0.00 | 0.00 0.01 | -2.21 -2.30", "N3 | -0.77 -2.29 -1.79 | 0.02 -0.08 0.00 | 0.00 0.01 | -2.21 -2.30", "N4 | 0.82 0.47 -1.72 | 0.08 0.05 -0.04 | 0.00 0.03 | -2.23 -2.34", "N5 | 2.48 -0.52 0.68 | 0.01 -0.01 -0.01 | 0.00 0.00 | -2.33 -2.34", "N6 | 0.79 2.40 0.68 | -0.01 0.01 -0.01 | 0.00 0.00 | -2.33 -2.35", "N7 | 0.79 0.46 3.32 | 0.00 0.00 -0.02 | 0.00 0.00 | -2.34 -2.35", "N8 | -0.76 -0.44 -4.21 | 0.00 0.00 0.03 | 0.00 0.00 | -2.48 -2.48", "Al1 | 0.81 0.47 -3.68 | 0.02 0.01 0.03 | 0.00 0.01 | 2.48 2.48"]}, "curves_in_HSE06": {"columns": "x | Q in u½Å | the cell's energy in eV above its own minimum, of Sc_Al–Ti_Al(+1) | of Sc_Al–Ti_Al(0). Brackets mark a point that the curve leaves out, as one charge's electrons are changing their state there or before it, and a dash one that wasn't obtained.", "points": ["-1.74 | -1.84 | 2.622 | –", "-1.31 | -1.39 | 1.419 | –", "-0.88 | -0.94 | 0.617 | (2.318)", "-0.45 | -0.48 | 0.152 | 1.380", "0.00 | 0.00 | 0.000 | 0.645", "0.25 | 0.27 | 0.044 | 0.358", "0.50 | 0.53 | 0.173 | 0.157", "0.75 | 0.80 | 0.380 | 0.039", "1.00 | 1.06 | 0.660 | 0.000", "1.47 | 1.56 | 1.377 | 0.133", "2.01 | 2.13 | 2.449 | 0.588", "2.58 | 2.73 | 3.842 | 1.387", "3.19 | 3.39 | 5.610 | 2.585"]}, "host_crystal": {"primitive_cell_Å": ["3.1071 0.0000 0.0000", "-1.5536 2.6908 0.0000", "0.0000 0.0000 4.9789"], "supercell_matrix": [[-4, 0, 0], [1, -2, 2], [2, 5, 0]], "nearest_image_Å": 12.4, "means_over_directions_in_r²SCAN": {"optical_permittivity": 4.24, "static_permittivity": 8.23, "mean_longitudinal_optical_phonon_meV": 113}, "masses_of_one_band_and_valley_in_HSE06": {"electron": {"density_of_states": 0.3, "harmonic_mean": 0.3}, "hole": {"density_of_states": 1.6, "harmonic_mean": 0.64}}}, "run_times": ["HSE06 relaxation and search for lower electronic states in our DFT code, 3 runs (160 atoms): 17 to 27 s each on one H100.", "HSE06 in our DFT code: both charges' relaxations, the points of both curves, and the searches for lower electronic states (160 atoms): 159 s on one H100.", "HSE06 relaxation of the perfect supercell, and band edges in the primitive cell, in our DFT code (160 atoms): 16 s on one H200.", "HSE06 electron–phonon couplings with the band edges in our DFT code (160 atoms): 98 s on one H100.", "DD-r²SCAN in our DFT code: both charges' relaxations, the points of both curves, and the searches for lower electronic states (160 atoms): 229 s on one H100.", "DD-r²SCAN relaxation of the perfect supercell, and band edges in the primitive cell, in our DFT code (160 atoms): 17 s on one H200.", "HISS in our DFT code: both charges' relaxations, the points of both curves, and the searches for lower electronic states (160 atoms): 200 s on one H100.", "HISS relaxation of the perfect supercell, and band edges in the primitive cell, in our DFT code (160 atoms): 34 s on one H200.", "r²SCAN in our DFT code: both charges' relaxations, the points of both curves, and the searches for lower electronic states (160 atoms): 417 s on 32 vCPUs (Intel Xeon 6975P-C).", "r²SCAN relaxation of the perfect supercell, and band edges in the primitive cell, in our DFT code (160 atoms): 12 s on one H200."]}